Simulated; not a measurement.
{"formula": "C10H10Cl2N2O", "space_group": "P-1", "property": "band gap", "method": {"name": "HSE06, without phonons or spin–orbit coupling, but for the values that name the coupling", "program": "dft", "known_error": "In our tests on crystals of molecules or rare-gas atoms, HSE06's gap was 2 to 4.6 eV narrower than our G₀W₀'s and 3.8 narrower than one measured band gap, though 0.3 above one edge of absorption."}, "notes": ["Coordinates of k are in the reciprocal axes of the conventional cell."], "structure": {"cell": {"a": 7.278, "b": 8.115, "c": 9.701, "alpha": 71.14, "beta": 79.95, "gamma": 87.8}, "sites": [["C", "2i", 0.0613, 0.2741, 0.4677], ["C", "2i", 0.1204, 0.8136, 0.5168], ["C", "2i", 0.1364, 0.4022, 0.3202], ["C", "2i", 0.1756, 0.0711, 0.0785], ["C", "2i", 0.2068, 0.8967, 0.0955], ["C", "2i", 0.2382, 0.1944, 0.9425], ["C", "2i", 0.2988, 0.8456, 0.9784], ["C", "2i", 0.3259, 0.1484, 0.8211], ["C", "2i", 0.3555, 0.9718, 0.8427], ["C", "2i", 0.4012, 0.2873, 0.6791], ["H", "2i", 0.0605, 0.3909, 0.2366], ["H", "2i", 0.1106, 0.8897, 0.5926], ["H", "2i", 0.1036, 0.1114, 0.1694], ["H", "2i", 0.1198, 0.535, 0.3246], ["H", "2i", 0.1674, 0.8989, 0.4046], ["H", "2i", 0.1595, 0.8001, 0.2016], ["H", "2i", 0.2272, 0.7162, 0.5476], ["H", "2i", 0.2849, 0.3861, 0.285], ["H", "2i", 0.3279, 0.7098, 0.9923], ["H", "2i", 0.3551, 0.426, 0.4739], ["O", "2i", 0.4532, 0.6331, 0.3317], ["N", "2i", 0.1397, 0.2364, 0.5828], ["N", "2i", 0.3047, 0.3232, 0.5668], ["Cl", "2i", 0.2055, 0.4134, 0.9226], ["Cl", "2i", 0.4711, 0.9094, 0.6957]], "relaxed_in": "r²SCAN+rVV10", "starting_structure": "a measured one from the Crystallography Open Database"}, "values": {"band_gap_eV": 4.76, "gap_type": "direct", "valence_top_at": "zone-boundary point k = (0.5, 0, 0.5)", "conduction_bottom_at": "zone-boundary point k = (0.5, 0, 0.5)", "least_direct_gap_eV": 4.76, "band_gap_with_spin_orbit_eV": 4.76}, "ground_state": {"method": "r²SCAN+rVV10", "program": "dft", "energy_above_hull_meV_per_atom": 336, "band_gap_eV": 3.85, "magnetic_order": "none"}, "notes_on_the_results": {"notes": ["Spin–orbit coupling doesn't change the gap in r²SCAN on this structure, and so is taken not to change HSE06's."]}, "run_times": {"this_property": ["HSE06 single point with band energies (50 atoms, 12 k-points, bands at 7 k-points): 30 s on 16 vCPUs (Intel Xeon).", "r²SCAN single point, 2 runs (50 atoms): 9 s (24 k-points) and 16 s (80 k-points) on 16 vCPUs.", "r²SCAN single point with band energies, 3 runs (50 atoms, 24 k-points): from 11 s (bands at 30 k-points) to 21 s (bands at 108 k-points) on 16 vCPUs (AMD EPYC), summing to 49 s.", "r²SCAN+SOC single point with band energies (50 atoms, 24 k-points, with a search for the band edges over many further k-points): 43 s on 16 vCPUs (Intel Xeon).", "Together these used 39 vCPU-minutes.", "Of these, the runs added for a study of the band edges with spin–orbit coupling (methods run: r²SCAN, r²SCAN+SOC) used 31 vCPU-minutes.", "A calculation may also rest on runs that weren't added for it."]}}